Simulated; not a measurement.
{"material": "amorphous SiO₂/largely crystalline HfO₂ with an oxide layer of Dy, at 10.9×10¹⁴ cations/cm²", "family": "thinner and thicker dipole layers between amorphous silica and largely crystalline hafnia", "design": {"dopant": "Dy", "codopant": null, "share": 50, "cations": 12}, "added_cations_1e14_per_cm2": {"Dy": 10.88}, "method": "Learned potentials made this structure. NEP89 quenched the two films, and PET-MAD relaxed them, and then, with every mass set to 25 u, melted the middle of the stack at 5000 K, held it at 3200 K for 4.5 ps, cooled it to 1400 K in 9 ps and then to 100 K, and relaxed it. r²SCAN in our DFT code at 500 eV (PAW, Γ point, dipole correction) then relaxed it for up to 12 steps, towards 0.12 eV/Å. Atoms tagged 0 stayed where the potentials put them, and those tagged 2 moved as one body. The undoped stacks' and crystalline oxides' values were calculated beforehand in our DFT code, with the same PAW files. A threshold shift is the vacuum step of a blank, which is the same stack with a layer of HfO₂, less this stack's. The learned potential is poor for open 4f shells, so it melted Y in place of Dy, and only the DFT relaxation tells the two apart. There Dy is trivalent, with its 4f electrons held in the core, so their levels are left out of the gap. The blank's layer has as many cations as this one. What HSE06 adds to the blank is taken from a blank with eight. No cell was tested for whether bonds still join the silica to the hafnia.", "check_against_measurements": "At this dose the method failed its check. With La, Al and Y, mean shifts from the blank were 0.37 V off, where predicting no shift gives 0.29, though the three came out in the measured order. From the stack with no layer, which wasn't the check's zero, they were 0.20 V off. The measured values were interpolated or scaled from other doses, and the other elements and quantities are unchecked at this one. Measured with Dy alone, in other stacks: about −0.25 V from a 1 nm cap, of which an unknown share reached the interface (Van Elshocht et al., Journal of Vacuum Science and Technology B 27, 209, 2009).", "limits": "There is no silicon channel, gate metal or fixed charge, and the layer was put at the interface by hand. The potentials have no explicit long-range electrostatics. PET-MAD's energies favour large dipoles more than r²SCAN's do, so it probably exaggerates differences between layers. The slab's free faces can set its gap. The melt's height is fixed by an assumed volume for each oxide, which the added thickness mostly repeats.", "note": "This is one small glass. Its step scatters from glass to glass by 0.6 to 1.2 V, depending on the layer, so only the mean of many is a prediction. A state's shares are as our DFT code divides it among the atoms, and another division would give other shares.", "caution": "Some of these results are doubtful; see the notes after them.", "zero_of_the_shifts": "The blank only adds HfO₂ to HfO₂, which should shift nothing, yet its vacuum step lies 0.41 ± 0.05 V from that of the stack with no layer, for an unknown cause. So the zero of these shifts is unsure by about that much, and those from the blank were mostly more negative than the measured ones.", "threshold_shift_of_all_cells_V": {"mean": -0.648, "standard_error": 0.07, "cells": 127, "mean_from_the_stack_with_no_layer": -0.243}, "r2SCAN": {"vacuum_step_hafnia_less_silica_eV": -1.102, "slab_gap_eV": 4.453, "highest_filled_state_shares": {"Si": 0.0, "O": 0.94, "Hf": 0.03, "Dy": 0.02}, "lowest_empty_state_shares": {"Si": 0.07, "O": 0.62, "Hf": 0.1, "Dy": 0.21}, "threshold_shift_V": -0.833, "largest_force_left_eV_per_angstrom": 0.105, "dopants": {"Dy": {"effective_coordination_number": 5.29, "oxygen_bond_angstrom": 2.261, "share_of_its_oxygens_on_Si": 0.55, "share_of_its_oxygens_on_Hf": 0.38}}, "Si_O_Si_bridges": 39, "oxygens_on_one_Si": 18, "O_O_bonds": 0}, "structure_from_the_learned_potentials": {"cell_angstrom": [10.5, 10.5, 31.0], "elements": "Si O Si Si Si O O Si O O Si O O O O O Si O Si O O O O Si O Si Si O O O O Si O O O Si Si Si O O O Si Si Si Si O Si O O O O O O Si O O Si O O O O O O O O O Si O O Si O O Hf Hf O O O O Hf O Hf O O O O O O O Hf O O O O Hf Hf O O O Hf Hf O O Hf Hf O O O Hf O O O O O O O Hf Hf O Hf O O O O O O O O Hf O Hf O Hf Hf O O Hf O Hf O Hf O Hf Hf O O O Dy O O O O Dy Dy O O Dy O Dy O Dy Dy O O Dy O Dy O Dy O O O Dy Dy O", "tags": "000101000001100001110101011000110100001110110110101011000011010011101011212221211122111211212222122122212211221122212211112211121211211221221111111111111111111111111111111111", "positions_angstrom": [[4.517, 4.554, 6.416], [3.075, 4.313, 7.11], [4.161, 9.939, 6.433], [3.934, 4.742, 15.824], [8.043, 7.101, 6.499], [4.119, 0.819, 10.507], [4.951, 3.144, 5.76], [3.866, 0.668, 8.914], [1.1, 3.578, 8.776], [8.564, 9.489, 8.865], [5.426, 1.963, 6.777], [0.044, 9.396, 13.262], [2.057, 9.947, 15.265], [9.339, 2.092, 8.504], [1.422, 2.11, 6.669], [8.844, 5.83, 5.902], [1.598, 0.598, 7.25], [6.069, 7.413, 12.18], [4.166, 1.504, 11.995], [10.202, 7.708, 11.321], [9.036, 8.365, 6.561], [5.243, 4.885, 12.152], [6.899, 2.22, 7.342], [2.47, 2.582, 16.766], [2.257, 0.732, 8.728], [6.261, 5.935, 11.461], [0.677, 8.898, 11.753], [7.51, 6.721, 7.996], [4.508, 1.939, 8.131], [8.569, 0.456, 6.608], [3.891, 7.414, 13.783], [2.453, 7.057, 13.024], [5.689, 4.797, 7.523], [6.27, 6.828, 14.796], [2.621, 10.382, 6.214], [6.006, 6.187, 8.295], [9.541, 4.578, 6.618], [8.461, 1.982, 7.123], [7.741, 5.407, 11.837], [5.876, 6.055, 9.897], [2.179, 8.319, 12.027], [9.264, 9.726, 7.397], [3.744, 4.49, 12.626], [7.645, 7.063, 15.768], [1.624, 3.633, 7.223], [0.832, 1.349, 13.808], [9.993, 0.398, 13.73], [5.227, 0.574, 5.962], [5.659, 1.532, 12.545], [0.638, 4.596, 6.359], [2.708, 5.668, 12.172], [5.017, 7.252, 7.575], [5.347, 7.686, 19.892], [5.487, 7.763, 13.647], [9.304, 4.631, 8.252], [4.519, 5.859, 5.425], [5.155, 7.275, 5.948], [0.322, 10.137, 7.442], [3.554, 2.148, 17.903], [3.305, 0.61, 13.107], [6.736, 7.377, 5.564], [3.661, 4.577, 14.244], [4.384, 8.617, 5.527], [4.37, 9.854, 8.073], [0.6, 10.204, 10.844], [9.604, 3.111, 10.656], [2.265, 0.786, 14.342], [8.979, 3.137, 6.101], [5.694, 9.227, 14.282], [10.008, 3.449, 9.137], [3.451, 3.007, 12.038], [2.937, 1.922, 15.327], [3.692, 2.818, 24.055], [3.664, 3.759, 20.353], [8.936, 1.407, 23.569], [3.694, 1.445, 25.529], [1.945, 3.936, 23.752], [1.898, 7.718, 19.865], [0.194, 2.821, 24.05], [3.983, 6.226, 16.468], [5.474, 1.06, 21.495], [3.617, 5.256, 21.706], [5.441, 1.407, 23.568], [3.69, 6.705, 25.5], [0.392, 9.491, 17.731], [0.238, 5.244, 21.704], [7.216, 2.548, 21.808], [1.947, 9.192, 23.741], [5.466, 6.355, 21.424], [1.894, 2.565, 20.081], [7.193, 4.266, 25.573], [0.151, 2.524, 21.941], [3.689, 4.263, 25.575], [0.196, 8.076, 24.021], [5.441, 5.414, 25.138], [8.941, 3.933, 23.758], [7.226, 7.782, 21.825], [3.699, 9.502, 25.559], [8.946, 0.151, 25.146], [0.152, 9.138, 19.831], [5.441, 3.933, 23.763], [0.195, 4.266, 25.567], [7.196, 8.072, 24.025], [5.523, 1.435, 18.061], [0.192, 6.705, 25.493], [5.438, 6.66, 23.547], [6.84, 3.059, 18.38], [8.966, 6.471, 21.404], [5.45, 9.19, 23.744], [1.945, 6.665, 23.542], [7.203, 0.022, 21.452], [7.215, 5.314, 21.639], [7.19, 1.448, 25.53], [0.197, 9.503, 25.559], [0.195, 1.447, 25.52], [8.951, 1.119, 21.345], [3.697, 8.073, 24.022], [7.19, 6.706, 25.501], [7.275, 3.823, 20.173], [3.638, 7.795, 21.851], [1.972, 5.035, 19.678], [3.45, 8.504, 17.999], [8.937, 6.662, 23.543], [7.199, 9.502, 25.564], [5.39, 10.344, 19.411], [3.773, 10.455, 21.581], [0.228, 7.803, 21.867], [1.944, 5.414, 25.131], [0.195, 0.004, 21.422], [7.19, 2.819, 24.056], [2.102, 10.294, 19.724], [3.722, 8.94, 20.13], [8.942, 5.413, 25.133], [3.661, 2.52, 21.97], [8.991, 4.971, 19.885], [5.448, 0.151, 25.148], [1.949, 1.409, 23.567], [0.187, 3.784, 20.334], [8.945, 9.19, 23.741], [1.948, 0.151, 25.145], [4.718, 0.096, 16.626], [1.972, 1.092, 21.435], [1.892, 6.448, 21.472], [9.427, 3.173, 16.68], [8.203, 5.629, 16.243], [7.105, 1.176, 16.747], [9.397, 1.102, 17.327], [8.83, 7.622, 14.786], [9.002, 10.41, 19.476], [1.136, 1.802, 17.203], [7.111, 8.027, 16.96], [2.449, 10.434, 17.506], [7.294, 3.629, 16.331], [2.398, 4.212, 16.525], [9.121, 2.481, 19.868], [8.35, 3.272, 12.661], [5.388, 4.861, 19.952], [9.411, 6.56, 12.879], [5.17, 2.318, 20.002], [5.024, 8.389, 16.457], [5.98, 0.934, 14.669], [5.056, 3.718, 16.283], [9.52, 0.099, 15.258], [7.241, 8.94, 19.884], [9.694, 4.577, 13.733], [0.261, 8.534, 15.57], [1.148, 6.908, 13.992], [10.36, 4.85, 15.784], [8.976, 0.985, 12.607], [7.25, 2.705, 14.385], [9.132, 7.764, 19.832], [9.299, 0.512, 10.314], [2.328, 6.511, 17.98], [0.642, 6.673, 16.767]]}, "structure_after_r2SCAN": {"cell_angstrom": [10.5, 10.5, 31.0], "elements": "Si O Si Si Si O O Si O O Si O O O O O Si O Si O O O O Si O Si Si O O O O Si O O O Si Si Si O O O Si Si Si Si O Si O O O O O O Si O O Si O O O O O O O O O Si O O Si O O Hf Hf O O O O Hf O Hf O O O O O O O Hf O O O O Hf Hf O O O Hf Hf O O Hf Hf O O O Hf O O O O O O O Hf Hf O Hf O O O O O O O O Hf O Hf O Hf Hf O O Hf O Hf O Hf O Hf Hf O O O Dy O O O O Dy Dy O O Dy O Dy O Dy Dy O O Dy O Dy O Dy O O O Dy Dy O", "tags": "000101000001100001110101011000110100001110110110101011000011010011101011212221211122111211212222122122212211221122212211112211121211211221221111111111111111111111111111111111", "positions_angstrom": [[4.517, 4.554, 6.416], [3.075, 4.313, 7.11], [4.161, 9.939, 6.433], [4.075, 4.397, 15.554], [8.043, 7.101, 6.499], [4.22, 0.685, 10.474], [4.951, 3.144, 5.76], [3.866, 0.668, 8.914], [1.1, 3.578, 8.776], [8.564, 9.489, 8.865], [5.426, 1.963, 6.777], [0.055, 9.085, 12.987], [2.241, 9.632, 14.981], [9.339, 2.092, 8.504], [1.422, 2.11, 6.669], [8.844, 5.83, 5.902], [1.598, 0.598, 7.25], [6.315, 7.298, 12.072], [4.398, 1.478, 11.876], [10.526, 7.336, 11.073], [9.036, 8.365, 6.561], [5.439, 4.769, 12.171], [6.899, 2.22, 7.342], [2.562, 2.333, 16.711], [2.257, 0.732, 8.728], [6.408, 5.806, 11.381], [0.825, 8.642, 11.514], [7.51, 6.721, 7.996], [4.508, 1.939, 8.131], [8.569, 0.456, 6.608], [4.079, 7.271, 13.622], [2.646, 6.95, 12.822], [5.689, 4.797, 7.523], [6.418, 6.676, 14.664], [2.621, 10.382, 6.214], [6.006, 6.187, 8.295], [9.541, 4.578, 6.618], [8.461, 1.982, 7.123], [7.888, 5.248, 11.643], [5.864, 5.972, 9.876], [2.372, 8.256, 11.887], [9.264, 9.726, 7.397], [3.876, 4.397, 12.431], [7.804, 6.838, 15.621], [1.624, 3.633, 7.223], [1.08, 0.988, 13.452], [10.169, 0.13, 13.505], [5.227, 0.574, 5.962], [5.922, 1.599, 12.322], [0.638, 4.596, 6.359], [2.95, 5.619, 11.891], [5.017, 7.252, 7.575], [5.429, 7.142, 19.478], [5.674, 7.633, 13.509], [9.304, 4.631, 8.252], [4.519, 5.859, 5.425], [5.155, 7.275, 5.948], [0.322, 10.137, 7.442], [3.757, 1.999, 17.782], [3.711, 0.582, 13.109], [6.736, 7.377, 5.564], [3.577, 4.39, 14.021], [4.384, 8.617, 5.527], [4.37, 9.854, 8.073], [0.693, 9.946, 10.619], [9.69, 3.05, 10.651], [2.46, 0.524, 14.166], [8.979, 3.137, 6.101], [5.895, 9.088, 14.128], [10.008, 3.449, 9.137], [3.616, 2.927, 11.803], [2.921, 1.627, 15.282], [3.819, 2.198, 23.688], [3.8, 3.17, 19.973], [9.062, 0.787, 23.202], [3.821, 0.826, 25.162], [2.072, 3.316, 23.385], [2.03, 7.205, 19.532], [0.32, 2.202, 23.683], [4.26, 5.842, 16.252], [5.626, 0.444, 21.166], [3.726, 4.672, 21.31], [5.568, 0.788, 23.202], [3.817, 6.086, 25.133], [0.531, 9.141, 17.42], [0.363, 4.649, 21.34], [7.387, 1.93, 21.492], [2.074, 8.573, 23.374], [5.572, 5.807, 21.037], [2.02, 2.023, 19.796], [7.32, 3.646, 25.206], [0.244, 1.93, 21.567], [3.816, 3.644, 25.208], [0.323, 7.456, 23.654], [5.568, 4.794, 24.771], [9.068, 3.313, 23.391], [7.344, 7.186, 21.403], [3.826, 8.882, 25.192], [9.073, -0.468, 24.779], [0.267, 8.606, 19.471], [5.568, 3.314, 23.396], [0.322, 3.646, 25.2], [7.322, 7.453, 23.658], [5.673, 0.99, 17.801], [0.319, 6.086, 25.126], [5.565, 6.041, 23.18], [6.953, 2.631, 18.056], [9.085, 5.902, 21.034], [5.577, 8.571, 23.376], [2.072, 6.046, 23.175], [7.332, -0.593, 21.072], [7.311, 4.727, 21.33], [7.317, 0.828, 25.163], [0.324, 8.884, 25.192], [0.322, 0.827, 25.153], [9.07, 0.528, 20.982], [3.824, 7.454, 23.655], [7.317, 6.086, 25.134], [7.365, 3.262, 19.906], [3.775, 7.202, 21.487], [2.068, 4.498, 19.293], [3.494, 8.126, 17.65], [9.064, 6.042, 23.176], [7.326, 8.883, 25.197], [5.503, 9.82, 19.041], [3.914, 9.869, 21.257], [0.34, 7.197, 21.509], [2.071, 4.794, 24.764], [0.312, -0.588, 21.075], [7.317, 2.2, 23.689], [2.235, 9.79, 19.416], [3.836, 8.406, 19.795], [9.069, 4.794, 24.766], [3.798, 1.924, 21.596], [9.084, 4.402, 19.562], [5.575, -0.468, 24.78], [2.076, 0.79, 23.2], [0.306, 3.215, 19.961], [9.072, 8.571, 23.374], [2.075, -0.468, 24.778], [4.73, -0.17, 16.379], [2.094, 0.532, 21.106], [2.008, 5.859, 21.1], [9.544, 2.89, 16.496], [8.334, 5.384, 16.054], [7.222, 0.727, 16.49], [9.467, 0.792, 17.142], [8.97, 7.4, 14.63], [9.106, 9.85, 19.136], [1.247, 1.567, 17.207], [7.265, 7.749, 16.865], [2.534, 10.107, 17.246], [7.422, 3.397, 16.141], [2.565, 3.942, 16.362], [9.246, 1.889, 19.464], [8.363, 3.09, 12.522], [5.518, 4.332, 19.586], [9.567, 6.381, 12.674], [5.43, 1.804, 19.744], [5.168, 8.118, 16.286], [6.015, 0.795, 14.48], [5.189, 3.279, 15.764], [9.781, -0.129, 15.05], [7.378, 8.353, 19.438], [9.758, 4.406, 13.541], [0.44, 8.243, 15.328], [1.34, 6.724, 13.758], [10.447, 4.563, 15.568], [9.14, 0.812, 12.447], [7.506, 2.37, 14.293], [9.29, 7.199, 19.451], [9.458, 0.458, 10.24], [2.494, 6.055, 17.66], [0.796, 6.356, 16.502]]}, "notes_on_the_results": {"known_limit": "Where our DFT code holds a lanthanide's 4f shell in the core, it uses pslibrary's PAW files with an added f projector. That projector was set by agreement with VASP, so a repeat in VASP isn't wholly independent. "}, "run_times": ["melt and quench of 2 cells with the learned potential PET-MAD, 64 runs (174 atoms): 2,479 to 5,408 s each on 4 vCPUs (AMD EPYC, Intel Xeon).", "r²SCAN relaxation in our DFT code, 127 runs (174 atoms): 151 to 1,354 s each on 16 vCPUs (AMD EPYC, Intel Xeon).", "HSE06 single point in our DFT code, 4 runs (174 atoms): 646 to 1,273 s each on 16 vCPUs (AMD EPYC, Intel Xeon)."]}